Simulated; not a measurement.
{"formula": "HfZn3", "space_group": "R-3m", "property": "plasma frequency and Fermi velocity", "method": {"name": "r²SCAN", "program": "The DFT code and BoltzTraP2 26.3.1", "known_error": "In our tests on 28 metals, its plasma frequencies missed the measured ones by 13% in the median and were mostly too high, most of all in the magnets Fe and FeSn, at 1.7 and 2.6 times the measured."}, "notes": ["BoltzTraP2 interpolated the bands from 2784 irreducible k-points. The sums over the Fermi surface are at 300 K, without spin–orbit coupling. The plasma frequency is Drude's, unscreened. All electrons are taken to have one mean free path λ, which isn't calculated. Correlations that make electrons heavier are left out."], "caution": "The crystal's structure or ground state is in some doubt; see the notes after the results.", "values": {"plasma_frequency_eV": 3.89, "rms_fermi_velocity_1e5_m_per_s": 5.06, "resistivity_times_mean_free_path_1e-16_ohm_m2": 18.0, "lowest_plasma_frequency_eV": 3.87, "highest_plasma_frequency_eV": 3.92, "resistivity_times_mean_free_path_along_best_axis_1e-16_ohm_m2": 17.0, "resistivity_times_mean_free_path_along_worst_axis_1e-16_ohm_m2": 18.6}, "structure": {"cell": {"a": 5.708, "c": 20.098}, "sites": [["Hf", "3a", 0, 0, 0], ["Hf", "6c", 0, 0, 0.218], ["Zn", "9e", 0.5, 0, 0], ["Zn", "18h", 0.1583, 0.8417, 0.5562]], "relaxed_in": "r²SCAN", "starting_structure": "a calculated one from the Alexandria database"}, "ground_state": {"method": "r²SCAN", "program": "dft", "energy_above_hull_meV_per_atom": 17, "magnetic_order": "none"}, "notes_on_the_results": {"notes": ["The plasma frequency is 3.87 eV in the ab plane and 3.92 along c, with a root mean square of 3.89. On their own k-mesh, these sums have 0.36 states per eV and atom at the Fermi level.", "The resistivity times λ is 18.6 × 10⁻¹⁶ Ω m² in the ab plane and 17.0 along c, with a harmonic mean of 18.0.", "The remaining notes are on the crystal's structure and ground state.", "Another structure of this formula, one from the Materials Project in space group P6_3/mmc, lies 9 meV per atom below the crystal."]}, "run_times": {"this_property": ["r²SCAN single point with band energies (12 atoms, 245 k-points, bands at 55 k-points): 39 s on 4 vCPUs (Intel Xeon).", "r²SCAN single point with band energies, 9 runs (12 atoms, 245 k-points): from 26 s (bands at 144 k-points) to 2.5 min (bands at 1,392 k-points) on 16 vCPUs, summing to 7.4 min.", "BoltzTraP2, band interpolation and Boltzmann transport, 5 runs (12 atoms): from 7 s (6 bands, 55 irreducible k-points) to 77 s (7 bands, 2,784 irreducible k-points) on 4 vCPUs (AMD EPYC), summing to 2.0 min.", "Together these used 2.1 vCPU-hours."]}}